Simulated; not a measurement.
{"defect": "interstitial H", "place": "3.7 Å into the 4H-SiC from interface 1, 4H-SiC(11-20) under nitrided SiO₂", "stack": "nitrided SiO₂ on 4H-SiC(11-20)", "series": ["interstitial H in a stack of nitrided SiO₂ on 4H-SiC(11-20), by its depth at interface 1, 4H-SiC(11-20) under nitrided SiO₂"], "model": "The clean cell has 251 atoms and is 10.7 × 10.1 Å in the plane. It repeats 15 Å of 4H-SiC and 12 Å of amorphous SiO₂, with no vacuum. In the plane the 4H-SiC has r²SCAN's lattice constant (a = 3.078 Å). The film is one small, fully bonded network of about 2.3 g/cm³, which stands in for the glass. Each face has seven Si–O and one C–Si bonds to the film, with six threefold N atoms in place of C. The cell is one of 48 networks that were annealed by switching bonds under a model of springs, with four H atoms on chosen sorts of site. The learned potential PET-MAD relaxed the lowest, and r²SCAN chose among eight for a low energy, a clean gap, a small field in the channel and a usual density. The cell was aged until 47 anneals and pushes with PET-MAD proposed nothing that r²SCAN put 0.01 eV lower. r²SCAN then relaxed its atoms and its period. A real interface has many local structures, and this is only one.", "method": "Plane-wave PAW DFT in our DFT code, with waves that fade out about a cutoff of 510 eV and end at 561, the one k-point (¼, ¼, ¼) and 0.01 eV of Gaussian smearing. The meta-GGA r²SCAN and the screened hybrid HSE06 each relaxed all the atoms, at a fixed lattice. The learned potential PET-MAD, which knows no charge, relaxed 66 starts near this site and proposed 30 forms. Rough neutral single points, and then the relaxed states' orbitals, suggested which charges could be stable with the Fermi level between about -0.3 and 3.4 eV on HSE06's scale below. No charge past ±4 was tried, nor past ±2 in a cell that differs from the clean one only by an O atom or an added H. r²SCAN relaxed the likeliest forms, and some that were built by rule, with the charge +1, 0 or −1. In each charge that it held, it also relaxed any new form among the lowest two that another learned potential found from those forms and 32 or more distortions. That search had two rounds, whose starts and forms are counted together, repeats included. The second had more and other distortions, and handed up to twice as many forms to r²SCAN. HSE06 relaxed the lowest of them and further starts, with the charge +1, 0 or −1. Each charge's lowest state was then solved again, in every functional, with a free spin and a search for lower electronic states. A charge counts only if it stays at the defect. Its periodic images are removed by this study's own solution of Komsa and Pasquarello's model, with a Gaussian charge and a fitted dipole between layers of calculated permittivity, lined up at the far atoms. As a check, HSE06 relaxed each state again in a cell of twice the area, without that search. A layer's band edges are calculated apart, in the same functional on a k-mesh, and lined up by the potential at its inner atoms. They are the bulk material's, and lack a thin layer's confinement, though a monolayer's are those of the lone sheet. A crystal's have r²SCAN's shift from spin–orbit coupling, which nothing else has, and a glass's lie in the tails of its bands. No energy has vibrations or temperature.", "known_errors": "Against 10 measured levels of dangling bonds at Si and SiC under SiO₂, HSE06 was 0.58 eV off on average (28% of the gap). That failed our check, as it did no better between like cases than predicting no change. On Si its +1/0 levels were on average 0.31 eV too low (28%), and its 0/−1 levels 0.13 eV too high (12%). On SiC those of a C adatom over a second-layer C, which may not be the measured centre, were 2.01 eV too high (62%). On the hollow site, which was tried afterwards, its +1/0 level was 0.43 eV too low (13%), and its 0/−1 level 0.92 eV too high (28%). Against 46 measured levels of main-group defects in bulk crystals, placed in the middle of such stacks' channels, HSE06 gave a value for 43, and was 0.13 eV off on average (7% of the gap). That missed our marks, but beat predicting no change between like cases. Against 24 measured levels of transition metals placed likewise, HSE06 was 0.18 eV off on average (13% of the gap). That passed our check. Against 9 measured levels in insulators, which are less surely assigned, HSE06 gave a value for 7, and was 0.54 eV off on average (8% of the insulator's calculated gap), mostly too low. That missed our marks, but beat predicting no change between like cases. Against 36 measured valence offsets at insulators, HSE06 was 0.73 eV off on average (36% of their size), mostly too low. That missed our marks, but beat predicting no change between like cases. HSE06's isotropic hyperfine couplings were a median of 22% from 9 measured ones. That missed our marks, but beat predicting no change between like cases. A 4×4 k-mesh moved r²SCAN's formation energies of seven defects by up to 0.03 eV (about 1%) in a stack on Si that is 12 Å wide, and a Si vacancy's by 0.18 eV (about 5%) in one of 11 Å. The search for forms had one round unless the method says two, and it can miss a lower one, above all in a glass. After one round, a harder search put some charge over 0.1 eV lower in r²SCAN in 18 of 70 random defects, by 0.55 eV on average (19% of those formation energies) and up to 1.3. After two, a third round did so in 8 of 50 others, by 0.47 eV on average (23% of those formation energies) and up to 1.0. A state with fewer than two unpaired electrons had our DFT code's light search for lower electronic states, and its standard one lowered none of 180 such states. In 139 defects, VASP's r²SCAN levels on the same structures differed by 0.02 eV on average (0.8% of the first layer's HSE06 gap).", "conventions": "Edges, levels and orbitals count from each functional's own valence edge of 4H-SiC, where that layer comes nearest to the defect. A formation energy has the Fermi level there, and exchanges atoms with H₂ molecules. Atoms keep their numbers in the clean stack. The near atoms' places count from the defect's centre, with z across the layers. Each is at its periodic image nearest that, so a bond may cross the cell's edge. An IAO charge is an atom's charge in our DFT code's intrinsic atomic orbitals. A distortion includes any shift of whole layers against each other, which so small a cell can exaggerate.", "band_edges_eV": {"HSE06": {"4H-SiC": {"valence": 0.0, "conduction": 3.13}, "amorphous SiO₂": {"valence": -2.54, "conduction": 4.94}}, "HISS": {"4H-SiC": {"valence": 0.0, "conduction": 3.67}, "amorphous SiO₂": {"valence": -2.92, "conduction": 5.62}}, "TASK": {"4H-SiC": {"valence": 0.0, "conduction": 2.96}, "amorphous SiO₂": {"valence": -2.37, "conduction": 6.13}}, "r²SCAN": {"4H-SiC": {"valence": 0.0, "conduction": 2.6}, "amorphous SiO₂": {"valence": -2.12, "conduction": 4.24}}, "G₀W₀ from HSE06, in the bulk crystal, on HSE06's scale, with no like correction to the defect's levels": {"known_error": "G₀W₀'s edges aren't shown to be better than the hybrids'. It has no vertex terms or vibrations, its gap of Si is 1.41 eV, or 26% over the 1.12 measured at room temperature, and a start from r²SCAN made seven crystals' gaps 6 to 15% narrower.", "4H-SiC": {"valence": -0.68, "conduction": 3.01}}}, "lowest held charges as the Fermi level rises through the gap of 4H-SiC": {"HSE06": ["+1", "−1"], "HISS": ["+1", "−1"], "TASK": ["+1", "−1"], "r²SCAN": ["+1", "−1"]}, "charge_transition_levels": [{"charges": "+1/0", "eV": {"HSE06": 2.49, "HISS": 2.78, "TASK": 2.26, "r²SCAN": 1.98}, "against 4H-SiC": {"in the gap": ["HSE06", "HISS", "TASK", "r²SCAN"]}, "in_HSE06": {"both_charges_can_be_the_lowest": false, "mass_weighted_distortion_angstrom_root_u": 4.7, "note": "The two charges differ in their bonds, so the distortion and any relaxation energy include that rebonding, which may have a barrier.", "from the edges of 4H-SiC, eV": {"over_valence": 2.49, "under_conduction": 0.65}, "from the edges of amorphous SiO₂, eV": {"over_valence": 5.02, "under_conduction": 2.45}, "at the fixed atoms of charge 0": {"vertical_level_eV": 1.61, "relaxation_energy_eV": 0.88}, "eV in a cell of twice the area": 2.47}}, {"charges": "+1/−1", "eV": {"HSE06": 1.87, "HISS": 2.22, "TASK": 1.56, "r²SCAN": 1.45}, "against 4H-SiC": {"in the gap": ["HSE06", "HISS", "TASK", "r²SCAN"]}, "in_HSE06": {"both_charges_can_be_the_lowest": true, "mass_weighted_distortion_angstrom_root_u": 2.6, "note": "The two charges differ in their bonds, so the distortion and any relaxation energy include that rebonding, which may have a barrier.", "from the edges of 4H-SiC, eV": {"over_valence": 1.87, "under_conduction": 1.26}, "from the edges of amorphous SiO₂, eV": {"over_valence": 4.41, "under_conduction": 3.06}, "eV in a cell of twice the area": 1.87}}, {"charges": "0/−1", "eV": {"HSE06": 1.26, "HISS": 1.67, "TASK": 0.85, "r²SCAN": 0.92}, "against 4H-SiC": {"in the gap": ["HSE06", "HISS", "TASK", "r²SCAN"]}, "in_HSE06": {"both_charges_can_be_the_lowest": false, "mass_weighted_distortion_angstrom_root_u": 4.6, "note": "The two charges differ in their bonds, so the distortion and any relaxation energy include that rebonding, which may have a barrier.", "from the edges of 4H-SiC, eV": {"over_valence": 1.26, "under_conduction": 1.88}, "from the edges of amorphous SiO₂, eV": {"over_valence": 3.79, "under_conduction": 3.68}, "at the fixed atoms of charge 0": {"vertical_level_eV": 3.33, "relaxation_energy_eV": 2.08}, "at the fixed atoms of charge −1": {"vertical_level_eV": 0.59, "relaxation_energy_eV": 0.67}, "eV in a cell of twice the area": 1.27}}], "U = E(q+1) + E(q−1) − 2E(q), in eV, by q": {"0": {"HSE06": -1.23, "HISS": -1.11, "TASK": -1.41, "r²SCAN": -1.06}}, "charge_states": [{"charge": "+1", "formation_energy_eV": {"HSE06": 0.5, "HISS": 0.24, "r²SCAN": 0.93}, "in_HSE06": {"net_spin_moment_mu_B": 0, "atoms": [{"atom": "H252", "bonds_angstrom": {"C140": 1.108, "Si127": 1.811}, "bond_angles_degrees": [87.0], "iao_charge": 0.26}], "new_bonds_angstrom": {"Si127–H252": 1.81, "C140–H252": 1.11}, "largest_move_of_a_host_atom_angstrom": {"within 5 Å": 0.16, "beyond": 0.06}, "included_correction_for_periodic_images_eV": 0.07, "near_atoms_angstrom": {"C114": [0.02, 0.8, -0.06], "Si113": [0.01, -1.12, -0.06], "Si133": [-0.74, 1.43, 1.54], "H252": [-2.16, 0.62, 0.39], "Si121": [1.81, 1.42, -0.04], "Si101": [-0.87, 1.43, -1.6], "C130": [-0.89, -1.77, 1.49], "C118": [1.79, -1.72, -0.05], "C98": [-0.9, -1.73, -1.58], "N146": [0.22, 0.72, 2.78], "C140": [-2.54, 0.73, 1.42], "Si145": [0.07, -1.02, 2.93], "C100": [2.67, 0.8, -1.58], "C108": [-2.67, 0.8, -1.59], "C82": [0.0, 0.79, -3.12], "C132": [2.73, 0.79, 1.53], "Si139": [-2.65, -1.18, 1.49], "Si127": [-3.65, 1.49, -0.16]}}, "change of HSE06's formation energy in a cell of twice the area, eV": 0.0, "higher_forms_without_the_electronic_search": {"HSE06": [{"eV_higher": 0.1, "net_spin_moment_mu_B": 0, "new_bonds_angstrom": {"C114–H252": 1.11, "Si133–H252": 1.69}, "broken_bonds_angstrom": {"C114–Si133": 2.3}}], "r²SCAN": [{"eV_higher": 0.04, "net_spin_moment_mu_B": 0, "new_bonds_angstrom": {"C114–H252": 1.1, "Si133–H252": 1.68}, "broken_bonds_angstrom": {"C114–Si133": 2.45}}, {"eV_higher": 0.12, "net_spin_moment_mu_B": 0, "new_bonds_angstrom": {"Si127–H252": 1.69, "C140–H252": 1.11}, "broken_bonds_angstrom": {"Si127–C140": 2.38}}, {"eV_higher": 0.17, "net_spin_moment_mu_B": 0, "new_bonds_angstrom": {"Si101–H252": 1.8, "C108–H252": 1.11}}, {"eV_higher": 0.2, "net_spin_moment_mu_B": 0, "new_bonds_angstrom": {"Si97–H252": 1.74, "C98–H252": 1.11}}]}}, {"charge": "0", "formation_energy_eV": {"HSE06": 2.98, "HISS": 3.02, "r²SCAN": 2.91}, "in_HSE06": {"net_spin_moment_mu_B": 1, "atoms": [{"atom": "H252", "bonds_angstrom": {"C114": 1.084, "Si113": 1.789}, "bond_angles_degrees": [174.3], "iao_charge": 0.12}, {"atom": "Si113", "bonds_angstrom": {"H252": 1.789, "C98": 1.832, "C118": 1.841, "C130": 1.842}, "bond_angles_degrees": [88.6, 88.9, 90.6, 119.4, 120.0, 120.6], "iao_charge": 0.83, "iao_charge_in_the_clean_stack": 1.04}, {"atom": "C114", "bonds_angstrom": {"H252": 1.084, "Si101": 1.847, "Si133": 1.854, "Si121": 1.86}, "bond_angles_degrees": [98.4, 104.0, 105.1, 113.4, 115.9, 116.9], "iao_charge": -0.97, "iao_charge_in_the_clean_stack": -1.08}], "new_bonds_angstrom": {"Si113–H252": 1.79, "C114–H252": 1.08}, "broken_bonds_angstrom": {"Si113–C114": 2.87}, "largest_move_of_a_host_atom_angstrom": {"within 5 Å": 0.68, "beyond": 0.04}, "hirshfeld_spins": {"Si113": 0.29, "Si117": 0.07, "Si97": 0.07, "Si129": 0.06}, "hyperfine_couplings_MHz": [{"atom": "Si113", "isotope": "Si-29", "isotropic": -162.0, "principal_values": [-277.8, -104.2, -104.0]}, {"atom": "Si129", "isotope": "Si-29", "isotropic": -65.1, "principal_values": [-66.9, -64.3, -64.2]}, {"atom": "C118", "isotope": "C-13", "isotropic": 20.8, "principal_values": [17.6, 17.9, 26.8]}, {"atom": "Si97", "isotope": "Si-29", "isotropic": -23.8, "principal_values": [-25.7, -23.0, -22.8]}], "localised_orbitals": [{"eV": 1.83, "spin": "up", "filling": 1.0, "share_on_the_near_atoms": 0.5, "largest_shares": {"Si113": 0.27, "Si117": 0.06, "Si97": 0.05, "C118": 0.05}}, {"eV": 3.25, "spin": "down", "filling": 0.0, "share_on_the_near_atoms": 0.41, "largest_shares": {"Si113": 0.2, "Si117": 0.05, "Si97": 0.05, "Si129": 0.04}}], "included_correction_for_periodic_images_eV": 0.0, "near_atoms_angstrom": {"H252": [0.0, 0.0, 0.0], "C114": [0.03, 1.08, -0.07], "Si113": [0.0, -1.79, -0.05], "Si133": [-0.85, 1.48, 1.51], "Si121": [1.84, 1.49, -0.04], "Si101": [-0.89, 1.48, -1.63], "C118": [1.84, -1.75, -0.05], "C130": [-0.94, -1.8, 1.54], "C98": [-0.92, -1.76, -1.63], "N146": [0.19, 0.73, 2.71], "Si145": [0.05, -1.0, 2.91], "C140": [-2.59, 0.8, 1.46], "C108": [-2.65, 0.8, -1.6], "C100": [2.68, 0.81, -1.58], "Si139": [-2.65, -1.09, 1.47], "C132": [2.73, 0.8, 1.52], "C82": [0.01, 0.8, -3.13]}}, "change of HSE06's formation energy in a cell of twice the area, eV": -0.02, "higher_forms_without_the_electronic_search": {"HSE06": [{"eV_higher": 0.06, "net_spin_moment_mu_B": 1, "new_bonds_angstrom": {"C114–H252": 1.08}, "broken_bonds_angstrom": {"C114–Si133": 2.95}}], "r²SCAN": [{"eV_higher": 0.05, "net_spin_moment_mu_B": 1}]}}, {"charge": "−1", "formation_energy_eV": {"HSE06": 4.24, "HISS": 4.69, "r²SCAN": 3.83}, "in_HSE06": {"net_spin_moment_mu_B": 0, "atoms": [{"atom": "H252", "bonds_angstrom": {"Si107": 1.748, "Si139": 1.754, "Si113": 1.766}, "bond_angles_degrees": [109.3, 109.3, 110.2], "iao_charge": -0.29}], "new_bonds_angstrom": {"Si107–H252": 1.75, "Si113–H252": 1.77, "Si139–H252": 1.75}, "largest_move_of_a_host_atom_angstrom": {"within 5 Å": 0.12, "beyond": 0.02}, "localised_orbitals": [{"eV": 0.83, "spin": "both", "filling": 1.0, "share_on_the_near_atoms": 0.69, "largest_shares": {"H252": 0.28, "C98": 0.06, "C130": 0.06, "C126": 0.05}}], "included_correction_for_periodic_images_eV": 0.07, "near_atoms_angstrom": {"C114": [0.04, 0.82, -0.08], "Si113": [-0.11, -1.09, -0.06], "H252": [-1.77, -0.5, -0.07], "Si133": [-0.84, 1.42, 1.48], "Si121": [1.8, 1.43, -0.04], "Si101": [-0.88, 1.42, -1.59], "C118": [1.75, -1.71, -0.05], "C130": [-0.88, -1.8, 1.54], "C98": [-0.86, -1.78, -1.64], "N146": [0.18, 0.72, 2.74], "Si145": [0.05, -1.02, 2.92], "C140": [-2.61, 0.82, 1.48], "Si139": [-2.6, -1.07, 1.37], "Si107": [-2.61, -1.08, -1.49], "C100": [2.68, 0.8, -1.58], "C108": [-2.66, 0.82, -1.61], "C132": [2.72, 0.8, 1.52], "C82": [0.01, 0.79, -3.13]}}, "change of HSE06's formation energy in a cell of twice the area, eV": 0.0, "higher_forms_without_the_electronic_search": {"r²SCAN": [{"eV_higher": 1.59, "net_spin_moment_mu_B": 0, "new_bonds_angstrom": {"C114–H252": 1.08}, "broken_bonds_angstrom": {"Si113–C114": 2.95}}]}}], "agreement_of_the_functionals": {"formation_energies_of_one_sign": "3 of 3"}, "run_times": ["r²SCAN relaxation in our DFT code, 10 runs (251 to 252 atoms): 35 to 372 s each on 16 vCPUs (AMD EPYC, AMD EPYC 9755, Intel Xeon).", "search of the defect's forms with the learned potential PET-MAD, 2 runs (252 atoms): 363 to 402 s each on 16 vCPUs (Intel Xeon).", "r²SCAN single point with a search for lower states in our DFT code (251 atoms): 76 s on 16 vCPUs (AMD EPYC).", "r²SCAN rough single points on the proposed forms in our DFT code, 6 runs (252 atoms): 39 to 169 s each on 16 vCPUs (AMD EPYC, AMD EPYC 9755, Intel Xeon, Intel Xeon 6975P-C).", "r²SCAN relaxation in our DFT code, 6 runs (252 atoms): 10 to 16 s each on one H100.", "relaxations with a learned potential, and not DFT, 6 runs (252 atoms): 8 to 17 s each on one shared H100.", "r²SCAN single point with a search for lower states in our DFT code, 3 runs (252 atoms): 10 to 13 s each on one H100.", "HSE06 relaxation in our DFT code (251 atoms): 246 s on 16 vCPUs (AMD EPYC).", "HSE06 single point with a search for lower states in our DFT code (251 atoms): 25 s on one H200.", "HSE06 relaxation in our DFT code, 8 runs (252 to 503 atoms): 14 to 50 s each on one H100.", "HSE06 single point with a search for lower states in our DFT code, 6 runs (252 atoms): 26 to 39 s each on one H100.", "HISS single point with a search for lower states in our DFT code, 3 runs (252 atoms): 57 to 70 s each on one H100.", "HISS single point with a search for lower states in our DFT code (251 atoms): 45 s on one H200.", "TASK single point with a search for lower states in our DFT code, 3 runs (252 atoms): 11 to 12 s each on one H100.", "TASK single point with a search for lower states in our DFT code (251 atoms): 71 s on 16 vCPUs (AMD EPYC).", "HSE06 relaxation in our DFT code (502 atoms): 31 s on one H200."]}